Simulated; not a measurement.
{"formula": "AuGeTe", "space_group": "P2_1/c", "property": "orbital make-up of the electronic states", "method": {"name": "r²SCAN+rVV10, with Löwdin's projections of the states", "program": "our DFT code", "known_error": "In our tests on 61 crystals, our DFT code and VASP agreed within 0.05 eV on a centre and 1 point on a share nine times in ten, but another choice of orbitals often changes a share by 10 to 60% of itself, and typically moves a centre by 0.1 eV, or by 0.3 for an early metal's d and 0.7 for a metal's p."}, "notes": ["Our DFT code projects the states on free atoms' orbitals, made orthogonal by Löwdin's method, and our own script averages over energy, so counts and shares are approximate.", "A shell's centre is the mean energy of the middle 80% of its filled states, over all its element's atoms, and its marks are the means around their 10% and 90% points. Its count includes its share of the bonds, so a formally empty shell has one too.", "Energies are from the Fermi level, and states are counted down to −12 eV, or −17 for Ge 4s, Ge 4p, Te 5s and Te 5p. A shell may have gaps between its marks, so its centre is a mean and needn't be a level. Weight in a distant band can pull a mark far out, and the centre too.", "Densities of states are of both spins, and are converged to about 5%, except beside narrow peaks and in dips. Those at the Fermi level are averaged over about 0.1 eV, so beside a steep edge they take in its tail.", "The rest of the states lies in shells that aren't named, such as most elements' outer s, or in no orbital, as between the atoms. Most metals' empty p shells aren't projected on, so their neighbours' counts and shares take in part of that weight.", "These states are calculated without spin–orbit coupling, which would split Au 5d and Te 5p."], "caution": "The crystal's structure or ground state is in some doubt; see the notes after the results.", "values": {"filled_shells": {"Au 5d": {"electrons_per_atom": 9.6, "centre_eV": -4.92, "lower_mark_eV": -6.1, "upper_mark_eV": -3.4}, "Ge 4s": {"electrons_per_atom": 1.7, "centre_eV": -8.33, "lower_mark_eV": -11.4, "upper_mark_eV": -2.2}, "Ge 4p": {"electrons_per_atom": 2.5, "centre_eV": -3.91, "lower_mark_eV": null, "upper_mark_eV": -1.1}, "Te 5s": {"electrons_per_atom": 1.8, "centre_eV": -11.96, "lower_mark_eV": -13.2, "upper_mark_eV": -6.3}, "Te 5p": {"electrons_per_atom": 4.2, "centre_eV": -3.71, "lower_mark_eV": -7.1, "upper_mark_eV": -1.3}}, "states_at_the_fermi_level_per_eV_per_atom": 0.33, "mean_states_per_eV_per_atom_in_ranges_from_the_fermi_level": {"−1.5 to 0 eV": 0.3, "−0.3 to 0 eV": 0.35, "0 to 0.3 eV": 0.23, "0 to 1.5 eV": 0.34}, "shares_at_the_fermi_level_percent": {"Te 5p": 35, "Ge 4p": 25, "Au 5d": 14, "Ge 4s": 14, "Te 5s": 2, "the rest": 11}, "states_at_the_fermi_level_per_eV_per_atom_of_its_element": {"Au 5d": 0.14, "Ge 4s": 0.13, "Ge 4p": 0.24, "Te 5s": 0.023, "Te 5p": 0.34}}, "structure": {"cell": {"a": 6.882, "b": 6.931, "c": 6.844, "beta": 114.26}, "sites": [["Au", "4e", 0.2411, 0.0265, 0.1107], ["Ge", "4e", 0.1831, 0.1493, 0.4299], ["Te", "4e", 0.2545, 0.6346, 0.2402]], "relaxed_in": "r²SCAN+rVV10", "starting_structure": "a calculated one from the Alexandria database"}, "ground_state": {"method": "r²SCAN+rVV10", "program": "our DFT code", "energy_above_hull_meV_per_atom": 49, "magnetic_order": "none"}, "notes_on_the_results": {"notes": ["Part of Ge 4p lies far down, among the s bands, which pull its lower mark down to −8.7 eV, so that isn't given as a value.", "Within 1.5 eV of the Fermi level the density of states, per eV and atom and averaged over about 0.1 eV, is highest (0.49) at the lower end of that range. Within 1.5 eV of the Fermi level it is lowest (0.19) at −0.60 eV.", "The remaining notes are on the crystal's structure and ground state.", "Another structure of this formula, one from Alexandria in space group Pmn2_1, lies 10 meV per atom below the crystal."]}, "run_times": {"this_property": ["Our DFT code, r²SCAN+rVV10 single point with density of states (12 atoms, 180 k-points, 1,210-point k-mesh for the density of states): 2.2 min on 16 vCPUs (Intel Xeon)."]}}